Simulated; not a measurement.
{"formula": "Na3Sm2TmSe6", "space_group": "C2/m", "property": "effective masses", "method": {"name": "r²SCAN+rVV10 without spin–orbit coupling or phonons, as the bare bands' conductivity masses, averaged over each edge's carriers at 300 K", "program": "Our DFT code and BoltzTraP2 26.3.1", "known_error": "We have no test with 4f electrons in the core, and in our tests against HSE06 with spin–orbit coupling, r²SCAN's mean masses were 8% off for the electrons of 12 semiconductors and 13% off for the holes of nine, which were mostly too light."}, "notes": ["A carrier's mass is the harmonic mean over directions.", "The distance to the next band is the least at one k-point, among the states within 0.1 eV of the edge.", "Real 4f levels, which are left out, can lie within the gap, and then take the place of a band edge.", "Coordinates of k are in the reciprocal axes of the conventional cell.", "The remaining notes are on the crystal's structure and ground state.", "Sm and Tm are calculated as trivalent, with their 4f electrons held in the core, so those moments and levels are left out. Their PAW files are pslibrary's, regenerated with an added f projector that was set by agreement with VASP.", "Sm's empty 4f level may really lie below the conduction band, and narrow the gap. Tm's empty 4f level may really lie below the conduction band, and narrow the gap.", "The gap in r²SCAN+rVV10 is usually too narrow, unless a real 4f level lies inside it."], "caution": "Some of these results are doubtful; see the notes after them.", "structure": {"cell": {"a": 7.177, "b": 12.431, "c": 7.275, "beta": 109.22}, "sites": [["Na", "2a", 0, 0, 0], ["Na", "4g", 0, 0.3318, 0], ["Sm", "4h", 0, 0.1664, 0.5], ["Tm", "2d", 0, 0.5, 0.5], ["Se", "4i", 0.2534, 0, 0.7345], ["Se", "8j", 0.2408, 0.3374, 0.7349]], "relaxed_in": "r²SCAN+rVV10", "starting_structure": "a calculated one from the Alexandria database"}, "values": {"electron_mass_mₑ": 0.5, "electron_masses_by_direction_mₑ": {"along a": 0.44, "along b": 0.45, "normal to the ab plane": 0.65}, "electron_density_of_states_mass_mₑ": 1.3, "effective_density_of_conduction_states_at_300_K_per_cm3": 3.7e+19, "conduction_bottom_at": "zone-boundary point k = (0.5, 0.5, −0.5)", "distance_to_the_next_conduction_band_eV": 0.37, "hole_mass_mₑ": 0.85, "hole_masses_by_direction_mₑ": {"along b": 0.66, "along a": 0.66, "normal to the ab plane": 1.9}, "hole_density_of_states_mass_mₑ": 1.6, "effective_density_of_valence_states_at_300_K_per_cm3": 4.9e+19, "valence_top_at": "Γ", "distance_to_the_next_valence_band_eV": 0.0}, "ground_state": {"method": "r²SCAN+rVV10", "program": "our DFT code", "energy_above_hull_meV_per_atom": 3, "magnetic_order_without_4f_moments": "none"}, "notes_on_the_results": {"notes": ["Two bands meet at the valence top, to within 5 meV.", "HSE06 puts the conduction bottom at zone-boundary point k = (0, 1, 0), so the electrons' masses may differ from these."]}, "run_times": {"this_property": ["Our DFT code, r²SCAN+rVV10 single point with band energies, 6 runs (12 atoms, 36 k-points): from 8 s (bands at 136 k-points) to 28 s (bands at 320 k-points) on 16 vCPUs, summing to 1.8 min.", "BoltzTraP2, band interpolation and Boltzmann transport (12 atoms, 6 bands, 703 irreducible k-points): 30 s on 4 vCPUs (Intel Xeon).", "Together these used 30 vCPU-minutes."]}}